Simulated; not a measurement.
{"series": "Core levels of the products of the adsorption of oxidants on α-cristobalite SiO₂(101) with 4.9 Si–H per nm²", "what_changes": "the oxidant", "about": "These values are gathered from the members' own records, and the series may have further members that aren't given here. A pair of members is compared in the methods that have both. The methods disagree on it if two put it in opposite orders, each by more than any stated margin, and it's otherwise too close to tell if one is within that margin. Signs are counted likewise. A percentage is null where the mean size is within the margin. Agreement between methods doesn't show that they're right.", "quantities": [{"quantity": "O 1s binding energy from the clean face's vacuum level, in eV", "methods_and_checks": ["Plane-wave PAW DFT in VASP 6.6.1, as the difference of total energies with and without a core hole, corrected on a surface for the hole's periodic images. Each functional takes the same structure, which r²SCAN+rVV10 in our DFT code relaxed, mostly from a learned potential's proposal. Each element's binding energies are tied to one measured line, so the functionals' agreement on their size shows little, and it's their changes between members that test them. The runs have a frozen core, and on our test molecules r²SCAN's 2p shifts of Al, Si, P and S were on average 6 to 7% larger than all-electron PySCF's, by up to 0.6 eV, and some metals' were off by as large a share or more. A small shift whose initial- and final-state parts nearly cancel can be off by a larger one. A member with unlike atoms of an element gives the sort that its note names. Unless the quantity names an element, that atom can be of another element from one member to the next, as the one that binds comes first. Outside metals each face has its own zero, its vacuum level, so a change of binding energy between faces includes that of their potentials, and spectra wouldn't show it as it stands. Members can differ in their site and coverage, and their own records have the known errors."], "members": [{"member": "O2", "note": "1s of O in HO2, bonded to O, and to Si of the surface; its own record has a doubt; its sort is unchecked against measurements. Its energy was slow to settle, probably as electrons drifted into a level that the hole pulls down, so every functional's value may include some or all of that transfer.", "HSE06": 539.06, "PBEsol": 539.01}, {"member": "O3", "note": "1s of O in OH, bonded to H, and to Si of the surface; its sort is unchecked against measurements", "r²SCAN": 538.73, "HSE06": 538.67, "PBEsol": 538.68}]}, {"quantity": "shift from the substrate's own line, of a surface atom that the species has changed, in eV", "methods_and_checks": ["Plane-wave PAW DFT in VASP 6.6.1, as the difference of total energies with and without a core hole, corrected on a surface for the hole's periodic images. Each functional takes the same structure, which r²SCAN+rVV10 in our DFT code relaxed, mostly from a learned potential's proposal. Each element's binding energies are tied to one measured line, so the functionals' agreement on their size shows little, and it's their changes between members that test them. The runs have a frozen core, and on our test molecules r²SCAN's 2p shifts of Al, Si, P and S were on average 6 to 7% larger than all-electron PySCF's, by up to 0.6 eV, and some metals' were off by as large a share or more. A small shift whose initial- and final-state parts nearly cancel can be off by a larger one. A member with unlike atoms of an element gives the sort that its note names. Unless the quantity names an element, that atom can be of another element from one member to the next, as the one that binds comes first. Outside metals each face has its own zero, its vacuum level, so a change of binding energy between faces includes that of their potentials, and spectra wouldn't show it as it stands. Members can differ in their site and coverage, and their own records have the known errors."], "members": [{"member": "O2", "note": "2p3/2 of surface Si bonded to 3 O, and to O of the species; its sort is unchecked against measurements", "r²SCAN": -0.01, "HSE06": 0.03, "PBEsol": 0.0}, {"member": "O3", "note": "2p3/2 of surface Si bonded to 3 O, and to O of the species; its sort is unchecked against measurements", "r²SCAN": -0.09, "HSE06": -0.06, "PBEsol": -0.08}], "agreement": {"margin": 0.1, "all methods": {"on_each_member's_sign": {"agree": 0, "disagree": 0, "too_close_to_tell": 2}, "on_each_pair's_order": {"agree": 0, "disagree": 0, "too_close_to_tell": 1}}, "HSE06 against r²SCAN": {"on_each_member's_sign": {"agree": 0, "disagree": 0, "too_close_to_tell": 2}, "on_each_pair's_order": {"agree": 0, "disagree": 0, "too_close_to_tell": 1}, "mean_difference": 0.035, "mean_absolute_difference_as_percent_of_the_mean_size": null, "mean_absolute_difference_in_changes_between_members_as_percent_of_their_mean_size": null}, "PBEsol against r²SCAN": {"on_each_member's_sign": {"agree": 0, "disagree": 0, "too_close_to_tell": 2}, "on_each_pair's_order": {"agree": 0, "disagree": 0, "too_close_to_tell": 1}, "mean_difference": 0.01, "mean_absolute_difference_as_percent_of_the_mean_size": null, "mean_absolute_difference_in_changes_between_members_as_percent_of_their_mean_size": null}}}]}